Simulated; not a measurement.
{"formula": "Ag2CuAsSe4", "space_group": "I-4", "property": "point defect", "of": {"defect": "Ag vacancy", "site": ["Ag", "2a", 0, 0, 0]}, "method": {"name": "r²SCAN+rVV10 supercell at one k-point, searched from several starting structures in PBEsol, corrected for its size, and set against HSE06's band edges", "program": "VASP 6.6.1, with our DFT code for the band edges and the permittivity, and pydefect 0.10.1 for the correction", "known_error": "This sort of defect wasn't checked systematically, but donors' levels deeper than 0.1 eV were 0.4 eV from measured ones on average, and anion vacancies' 0.6 eV; formation energies were 0.5 eV off for Schottky and Frenkel pairs, nearly all in halides, and a like calculation of neutral oxygen vacancies was 0.8 eV off; those tests had no host whose gap r²SCAN closes."}, "notes": ["The remaining notes are on the crystal's structure and ground state.", "r²SCAN+rVV10 puts Cu's and Ag's filled d levels too high, so such a compound's gap is typically 0.6 to 1.1 eV too narrow, and can close."], "caution": "Some of these results are doubtful; see the notes after them.", "values": {"host_band_gap_eV": 0.41, "stable_charges": [0, -1], "transition_levels": [{"charges": "0/-1", "above_valence_band_eV": 0.09, "below_conduction_band_eV": 0.32, "kind": "shallow acceptor"}], "formation_energy_with_fermi_level_at_valence_band_top_eV": {"0": 0.21, "-1": 0.3}, "formation_energy_with_fermi_level_in_mid_gap_eV": 0.1, "growth_for_these_energies": {"favours_the_defect": "most", "chemical_potentials_from_elements_at_0_K_eV": {"Ag": -0.16}, "in_equilibrium_with": ["the phases into which the crystal would decompose, in its place", "solid CuSe from our own calculations", "solid CuSe₂ from the Materials Project", "solid Ag₃AsSe₃", "solid AgAsSe₂ (structure by analogy)"]}}, "structure": {"cell": {"a": 5.946, "c": 10.825}, "sites": [["Ag", "2a", 0, 0, 0], ["Ag", "2c", 0, 0.5, 0.25], ["Cu", "2b", 0, 0, 0.5], ["As", "2d", 0, 0.5, 0.75], ["Se", "8g", 0.214, 0.2524, 0.622]], "relaxed_in": "r²SCAN+rVV10", "starting_structure": "a calculated one from the Alexandria database"}, "ground_state": {"method": "r²SCAN+rVV10", "program": "our DFT code", "energy_above_hull_meV_per_atom": 35, "magnetic_order": "none"}, "notes_on_the_results": {"notes": ["Charges from +1 to −1 were calculated, in a supercell of 48 atoms whose images lie 10.8 Å apart. There, at one mean-value k-point, away from Γ, VASP relaxed seven defect structures with PBEsol, and then, with r²SCAN+rVV10, the best at each charge that the defect held. A relaxation stops, often at its first step in the second functional, once it is predicted to gain under 4 meV more in the first or 8 meV in the second, and that gain is counted. One that runs out of steps may have up to 50 meV left. The size correction (after Kumagai and Oba) uses a static permittivity taken as 18.1. In our DFT code's perturbation theory with r²SCAN a polar vibration is too near zero in frequency to fix the permittivity, and that vibration is taken as real and very soft. That functional gives this crystal next to no gap, so the permittivity is a rough one, from a coarse k-mesh that avoids the points of high symmetry. Of two sites it is on the one that is lowest at a charge of −1, by 0.08 eV in PBEsol. Its other charges were started only there, and on another site its levels may differ.", "Aligned by the mean electrostatic potential, HSE06's valence-band top lies 0.36 eV below r²SCAN+rVV10's, and its conduction-band bottom 0.04 eV above r²SCAN+rVV10's, whose gap is 0.01 eV with the supercell's settings. Since its bands meet or nearly do, r²SCAN+rVV10's edges needn't be the same states as HSE06's, so whatever rests on them is rough. Unless it is said below, a deep level stays put while those edges move, so its depth changes by that edge's shift.", "The level (0/−1) is shallow: no deeper state of its hole was found by a search that began in PBEsol, and a hydrogen-like model with a calculated band mass of 2.3 free-electron masses binds it by roughly 0.093 eV.", "At a charge of −1, its 4 nearest Se (at first 2.61 Å away) move about 0.35 Å inwards.", "These energies put the crystal 35 meV per atom above its competing phases of other formulas, so it is taken as level with them, which narrows the chemical potentials' range or fixes them.", "With the Fermi level less than 0.11 eV below the conduction-band bottom its energy is below zero, so it would form until it had pushed the Fermi level back.", "With so narrow a gap in r²SCAN the bands are far from parabolic, so the band mass is rough, and so is a shallow level's depth."]}, "run_times": {"this_property": ["Our DFT code, r²SCAN single point, 2 runs (8 atoms): 11 s (4×4×4 k-mesh) and 22 s (200 k-points) on 4 vCPUs (AMD EPYC).", "Our DFT code, r²SCAN single point with band energies, 4 runs (8 atoms, 128 k-points): from 17 s (bands at 18 k-points) to 35 s (bands at 97 k-points) on 4 vCPUs (AMD EPYC), summing to 89 s.", "Our DFT code, r²SCAN single point with band energies (8 atoms, 128 k-points, bands at 571 k-points): 33 s on 16 vCPUs (AMD EPYC).", "Our DFT code, HSE06 single point with band energies, 2 runs (8 atoms, 75 k-points, bands at 3 k-points): 72 to 76 s each on 16 vCPUs (Intel Xeon).", "Our DFT code, HSE06 single point (8 atoms, 75 k-points): 43 s on 16 vCPUs (Intel Xeon).", "Our DFT code, r²SCAN single point with band energies (8 atoms, 5×5×5 k-mesh, bands at 4 k-points): 7 s on 4 vCPUs (AMD EPYC).", "Our DFT code, r²SCAN DFPT permittivity and Born charges with their ground state (8 atoms, 4×4×4 k-mesh): 4.2 min on 16 vCPUs (Intel Xeon).", "Our DFT code, r²SCAN DFPT Γ-point phonons with their ground state (8 atoms, 4×4×4 k-mesh): 12 min on 16 vCPUs (Intel Xeon).", "pydefect, finite-size charge corrections, 6 runs: 2 s each on 4 vCPUs (AMD EPYC), summing to 12 s.", "Its runs, timed or not, include those on the perfect crystal, and any on an element, but not those behind its hull of competing phases."]}}